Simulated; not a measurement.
{"formula": "BaLaTe4", "space_group": "C2/m", "property": "electric field gradients and quadrupole couplings", "method": {"name": "r²SCAN+rVV10", "program": "dft", "known_error": "In our tests on 74 crystals, 83 quadrupole couplings of various elements lay typically 10% from the measured ones, and within 25% four times in five, though small ones can be far off."}, "notes": ["The gradients are for atoms at rest. Vzz is the tensor's principal value of largest size. A coupling is the size of eQVzz/h, for the isotope's tabulated quadrupole moment Q (Stone, IAEA, INDC(NDS)-0833, 2021). A site's number counts its element's sites in the structure's order.", "Spin–orbit coupling is left out, which can move the gradients at and beside Te. In our tests it moved some heavy elements' by next to nothing, and Bi's in Bi₂Se₃ by over half."], "caution": "Some of these results are doubtful; see the notes after them.", "values": {"sites": {"Ba": {"Vzz_1e21_V_per_m2": -4.46, "asymmetry": 0.52, "isotope": "137Ba", "quadrupole_coupling_size_MHz": 25.5, "highest_NQR_line_MHz": 13.3}, "La": {"Vzz_1e21_V_per_m2": -0.96, "asymmetry": 0.52, "Vzz_axis": "along b", "isotope": "139La", "quadrupole_coupling_size_MHz": 4.77, "highest_NQR_line_MHz": 0.993}, "Te1": {"Vzz_1e21_V_per_m2": 71.4, "asymmetry": 0.13}, "Te2": {"Vzz_1e21_V_per_m2": -6.43, "asymmetry": 0.39}, "Te3": {"Vzz_1e21_V_per_m2": 65.3, "asymmetry": 0.23}}}, "structure": {"cell": {"a": 16.134, "b": 6.27, "c": 10.82, "beta": 127.89}, "sites": [["Ba", "4i", 0.1022, 0, 0.3054], ["La", "4i", 0.3686, 0, 0.241], ["Te", "4i", 0.0973, 0, 0.6458], ["Te", "4i", 0.379, 0, 0.5522], ["Te", "8j", 0.1369, 0.2544, 0.0378]], "relaxed_in": "r²SCAN+rVV10", "starting_structure": "a calculated one, made by putting other elements into a structure from the Materials Project or the Crystallography Open Database and relaxing it with the learned potential PET-OMat"}, "ground_state": {"method": "r²SCAN+rVV10", "program": "dft", "energy_above_hull_meV_per_atom": 36, "magnetic_order": "none"}, "notes_on_the_results": {"notes": ["At La, a coarser mesh of k-points changes the gradient by 6%.", "At Ba, Te1, Te2 and Te3, a coarser mesh of k-points may change the gradient by up to a quarter, or by 0.04 × 10²¹ V/m² where it is small."]}, "run_times": {"this_property": ["r²SCAN+rVV10 single point with electric field gradients, 2 runs (12 atoms): 24 s (240 k-points) and 35 s (450 k-points) on 16 vCPUs (AMD EPYC)."]}}